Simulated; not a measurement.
{"material": "amorphous SiO₂/largely crystalline HfO₂ with an oxide layer of 50% W and 50% Zr", "family": "dipole layers between amorphous silica and largely crystalline hafnia", "design": {"dopant": "W", "codopant": "Zr", "share": 50}, "added_cations_1e14_per_cm2": {"W": 3.63, "Zr": 3.63}, "method": "Learned potentials made this structure. NEP89 quenched the two films, and PET-MAD relaxed them, and then, with every mass set to 25 u, melted the middle of the stack at 5000 K, held it at 3200 K for 4.5 ps, cooled it to 1400 K in 9 ps and then to 100 K, and relaxed it. r²SCAN at 500 eV (PAW, Γ point, dipole correction) then relaxed it for up to 12 steps, towards 0.12 eV/Å. Atoms tagged 0 stayed where the potentials put them, and those tagged 2 moved as one body. The undoped stacks' and crystalline oxides' values were calculated beforehand in the DFT code, with the same PAW files. A threshold shift is the vacuum step of a blank, which is the same stack with a layer of HfO₂, less this stack's.", "check_against_measurements": "This method missed its check: for six elements, differences between mean shifts were 0.32 V off, where 0.25 was allowed and predicting no change gives 0.44. That supports a large change's direction, and not its size. The other quantities are unchecked. No measured shift was compared for W. No measured shift was compared for Zr.", "limits": "There is no silicon channel, gate metal or fixed charge, and the layer was put at the interface by hand. The potentials have no explicit long-range electrostatics. PET-MAD's energies favour large dipoles more than r²SCAN's do, so it probably exaggerates differences between layers. The slab's free faces can set its gap. The melt's height is fixed by an assumed volume for each oxide, which the added thickness mostly repeats.", "note": "This is one small glass. Its step scatters from glass to glass by 0.6 to 1.2 V, depending on the layer, so only the mean of many is a prediction. A state's shares are as the DFT code divides it among the atoms, and another division would give other shares.", "zero_of_the_shifts": "The blank only adds HfO₂ to HfO₂, which should shift nothing, yet its vacuum step lies 0.26 ± 0.05 V from that of the stack with no layer, for an unknown cause. So the zero of these shifts is unsure by about that much, and those from the blank were mostly more negative than the measured ones. This layer's mean shift is negative from the blank and positive from the stack with no layer, so the calculation doesn't show which way it moves a threshold.", "threshold_shift_of_all_cells_V": {"mean": -0.053, "standard_error": 0.065, "cells": 128, "mean_from_the_stack_with_no_layer": 0.211}, "r2SCAN": {"vacuum_step_hafnia_less_silica_eV": -3.106, "slab_gap_eV": 2.153, "highest_filled_state_shares": {"Si": 0.03, "O": 0.94, "Hf": 0.02, "Zr": 0.01, "W": 0.0}, "lowest_empty_state_shares": {"Si": 0.0, "O": 0.37, "Hf": 0.04, "Zr": 0.04, "W": 0.55}, "threshold_shift_V": 1.189, "largest_force_left_eV_per_angstrom": 0.248, "dopants": {"W": {"effective_coordination_number": 4.29, "oxygen_bond_angstrom": 1.817, "share_of_its_oxygens_on_Si": 0.06, "share_of_its_oxygens_on_Hf": 0.53}, "Zr": {"effective_coordination_number": 4.93, "oxygen_bond_angstrom": 2.062, "share_of_its_oxygens_on_Si": 0.26, "share_of_its_oxygens_on_Hf": 0.57}}, "Si_O_Si_bridges": 45, "oxygens_on_one_Si": 7, "O_O_bonds": 0}, "structure_from_the_learned_potentials": {"cell_angstrom": [10.5, 10.5, 30.0], "elements": "Si Si O O Si O Si O O O O O Si O O O Si O O O O Si O O Si O O O O O Si O O O O O O Si O O Si O O O Si O O O O O O Si O Si O O O Si O Si Si O Si Si Si Si Si O Si O Si O O O O Hf O Hf O O Hf O O Hf Hf Hf O Hf Hf O Hf O O O O O O O O Hf Hf O O O Hf Hf O Hf O O O O O Hf O O Hf Hf O O O Hf O O O O O Hf O O O Hf Hf O O O O Hf Hf Hf O O O O O O O Zr W W O O O O Zr O O W O O O O Zr O W O Zr O O O O O", "tags": "1110110010101001010011110011100110001110111001110010000001111010000001102221222211111211211112222121222122122211211222111121112111222122112121211111111111111111111111111111", "positions_angstrom": [[0.615, 8.076, 10.396], [9.593, 4.225, 11.493], [9.584, 7.965, 9.84], [8.092, 8.083, 7.793], [0.141, 2.648, 9.166], [4.676, 7.246, 12.573], [3.524, 4.917, 7.818], [3.116, 3.634, 6.874], [2.916, 0.075, 10.806], [4.098, 6.416, 5.327], [4.382, 3.563, 11.551], [0.769, 2.7, 5.898], [0.327, 8.841, 13.392], [2.774, 8.664, 6.297], [2.64, 6.227, 7.46], [7.782, 1.539, 9.706], [5.498, 5.743, 5.959], [10.3, 4.003, 10.051], [1.29, 6.825, 5.371], [4.812, 10.078, 5.891], [0.875, 6.556, 10.842], [2.99, 4.137, 10.974], [0.075, 4.86, 12.641], [1.871, 8.555, 9.48], [6.309, 0.128, 6.085], [5.06, 5.32, 7.466], [4.534, 8.594, 10.308], [2.627, 5.289, 12.107], [3.284, 4.654, 9.425], [6.863, 2.955, 7.528], [2.055, 2.389, 6.854], [5.25, 2.005, 9.452], [5.108, 6.832, 18.448], [10.346, 6.828, 7.712], [1.585, 2.335, 8.412], [8.13, 5.674, 8.806], [5.49, 7.524, 15.492], [7.875, 9.427, 12.917], [8.989, 2.776, 11.931], [6.619, 6.899, 5.903], [7.971, 1.634, 11.345], [10.496, 1.361, 10.144], [6.299, 6.695, 10.487], [3.594, 10.123, 8.326], [2.75, 7.057, 6.066], [8.392, 5.318, 11.379], [6.479, 4.099, 10.104], [6.735, 8.734, 12.019], [6.418, 1.572, 5.326], [9.166, 7.465, 5.471], [0.66, 0.028, 13.379], [3.431, 10.082, 6.72], [10.021, 4.987, 5.96], [7.791, 7.989, 6.186], [2.642, 0.963, 6.356], [6.151, 4.342, 5.352], [6.517, 0.387, 7.67], [1.187, 6.007, 12.318], [0.6, 9.054, 11.675], [3.244, 9.43, 9.741], [5.595, 2.916, 10.775], [9.66, 3.036, 7.881], [7.288, 5.46, 10.202], [9.029, 7.041, 8.632], [10.364, 6.546, 6.101], [6.956, 3.012, 5.895], [6.589, 1.735, 8.556], [8.534, 3.008, 5.499], [9.867, 3.431, 6.306], [1.922, 2.958, 11.027], [5.538, 7.838, 11.342], [7.341, 9.453, 5.632], [5.899, 7.39, 24.668], [8.292, 9.139, 22.661], [3.092, 0.389, 24.616], [5.348, 5.546, 20.205], [5.57, 2.14, 22.857], [9.708, 0.386, 23.146], [5.899, 0.39, 24.668], [3.042, 9.141, 22.659], [1.592, 9.649, 20.917], [5.266, 9.964, 16.816], [9.612, 5.117, 19.958], [2.851, 2.63, 20.546], [9.098, 0.056, 19.086], [7.043, 9.139, 24.246], [1.968, 7.694, 20.705], [6.345, 2.14, 20.659], [4.457, 7.39, 23.142], [2.374, 0.259, 16.737], [0.968, 9.155, 17.13], [2.953, 0.611, 20.761], [4.662, 7.411, 21.047], [5.57, 5.639, 22.856], [3.041, 2.141, 22.659], [0.65, 0.386, 24.672], [3.041, 5.643, 22.659], [7.926, 10.472, 17.095], [8.34, 3.891, 24.62], [8.781, 7.132, 19.427], [1.795, 5.637, 24.246], [5.899, 3.891, 24.67], [0.32, 9.138, 22.858], [7.841, 5.59, 17.999], [7.044, 5.639, 24.247], [1.795, 2.138, 24.246], [5.108, 4.405, 18.381], [7.044, 2.139, 24.247], [0.649, 3.888, 24.674], [3.09, 3.89, 24.614], [1.904, 3.939, 16.997], [2.404, 7.629, 17.244], [8.291, 2.141, 22.662], [3.318, 7.638, 19.155], [9.938, 8.607, 18.347], [3.091, 7.39, 24.618], [9.707, 7.387, 23.147], [4.458, 3.891, 23.142], [3.228, 5.669, 19.819], [8.107, 1.761, 19.687], [6.944, 4.092, 20.283], [1.113, 5.777, 20.535], [0.319, 5.638, 22.86], [9.19, 8.574, 13.348], [1.361, 3.791, 20.899], [9.966, 7.333, 21.002], [0.319, 2.138, 22.861], [6.162, 6.268, 16.916], [4.563, 3.643, 21.039], [5.888, 0.306, 21.222], [0.651, 7.388, 24.671], [1.796, 9.136, 24.245], [9.707, 3.887, 23.147], [10.122, 3.049, 17.904], [8.34, 7.39, 24.621], [8.34, 0.388, 24.619], [7.0, 6.902, 20.362], [6.111, 8.875, 20.664], [4.459, 0.391, 23.143], [2.183, 0.422, 14.604], [5.57, 9.14, 22.856], [7.823, 9.144, 19.654], [8.291, 5.642, 22.661], [6.475, 2.073, 11.836], [7.236, 2.755, 17.385], [0.108, 0.557, 17.779], [3.343, 9.308, 14.368], [3.812, 7.462, 14.308], [5.548, 3.196, 17.136], [1.672, 5.754, 16.758], [10.303, 0.096, 20.748], [2.168, 9.508, 18.938], [5.772, 4.487, 15.873], [2.693, 1.58, 13.224], [3.849, 0.388, 18.241], [5.12, 1.829, 19.081], [2.399, 2.021, 18.625], [6.837, 9.404, 16.219], [8.33, 0.275, 12.157], [7.153, 9.729, 14.43], [0.221, 6.011, 15.921], [4.689, 9.288, 19.283], [8.48, 3.889, 18.92], [7.476, 7.894, 17.0], [1.047, 2.183, 17.263], [4.425, 1.93, 16.586], [1.467, 1.078, 11.602], [1.252, 7.301, 13.368], [2.986, 5.929, 15.464], [0.632, 9.004, 15.182], [0.898, 1.976, 15.529], [1.018, 6.028, 18.54]]}, "structure_after_r2SCAN": {"cell_angstrom": [10.5, 10.5, 30.0], "elements": "Si Si O O Si O Si O O O O O Si O O O Si O O O O Si O O Si O O O O O Si O O O O O O Si O O Si O O O Si O O O O O O Si O Si O O O Si O Si Si O Si Si Si Si Si O Si O Si O O O O Hf O Hf O O Hf O O Hf Hf Hf O Hf Hf O Hf O O O O O O O O Hf Hf O O O Hf Hf O Hf O O O O O Hf O O Hf Hf O O O Hf O O O O O Hf O O O Hf Hf O O O O Hf Hf Hf O O O O O O O Zr W W O O O O Zr O O W O O O O Zr O W O Zr O O O O O", "tags": "1110110010101001010011110011100110001110111001110010000001111010000001102221222211111211211112222121222122122211211222111121112111222122112121211111111111111111111111111111", "positions_angstrom": [[0.6, 8.057, 10.346], [9.549, 4.204, 11.473], [9.557, 7.95, 9.858], [8.092, 8.083, 7.793], [0.14, 2.648, 9.148], [4.67, 7.191, 12.483], [3.524, 4.917, 7.818], [3.116, 3.634, 6.874], [2.896, 0.024, 10.787], [4.098, 6.416, 5.327], [4.394, 3.554, 11.551], [0.769, 2.7, 5.898], [0.279, 8.802, 13.309], [2.774, 8.664, 6.297], [2.64, 6.227, 7.46], [7.784, 1.54, 9.7], [5.498, 5.743, 5.959], [10.269, 3.99, 10.047], [1.29, 6.825, 5.371], [4.812, 10.078, 5.891], [0.891, 6.531, 10.774], [3.009, 4.107, 10.945], [0.055, 4.838, 12.595], [1.816, 8.558, 9.408], [6.309, 0.128, 6.085], [5.06, 5.32, 7.466], [4.447, 8.499, 10.222], [2.629, 5.254, 12.099], [3.303, 4.656, 9.425], [6.863, 2.955, 7.528], [2.055, 2.389, 6.854], [5.243, 1.969, 9.458], [4.733, 6.67, 18.106], [10.346, 6.828, 7.712], [1.585, 2.335, 8.412], [8.13, 5.674, 8.806], [5.264, 7.503, 15.28], [7.824, 9.351, 12.723], [8.969, 2.756, 11.936], [6.619, 6.899, 5.903], [7.956, 1.625, 11.328], [10.488, 1.353, 10.126], [6.225, 6.606, 10.403], [3.594, 10.123, 8.326], [2.75, 7.057, 6.066], [8.351, 5.301, 11.376], [6.502, 4.036, 10.09], [6.7, 8.724, 11.77], [6.418, 1.572, 5.326], [9.166, 7.465, 5.471], [0.827, -0.065, 13.411], [3.431, 10.082, 6.72], [10.021, 4.987, 5.96], [7.791, 7.989, 6.186], [2.642, 0.963, 6.356], [6.151, 4.342, 5.352], [6.517, 0.387, 7.67], [1.174, 5.947, 12.234], [0.615, 9.027, 11.633], [3.198, 9.397, 9.693], [5.592, 2.884, 10.767], [9.66, 3.036, 7.881], [7.272, 5.42, 10.166], [9.029, 7.041, 8.632], [10.364, 6.546, 6.101], [6.956, 3.012, 5.895], [6.589, 1.735, 8.556], [8.534, 3.008, 5.499], [9.867, 3.431, 6.306], [1.913, 2.958, 10.974], [5.49, 7.776, 11.218], [7.341, 9.453, 5.632], [5.292, 7.206, 24.28], [7.684, 8.955, 22.273], [2.484, 0.206, 24.228], [4.932, 5.347, 19.791], [4.963, 1.956, 22.469], [9.101, 0.202, 22.758], [5.291, 0.207, 24.28], [2.435, 8.957, 22.271], [1.13, 9.447, 20.57], [4.983, 9.913, 16.494], [9.202, 4.561, 19.933], [2.534, 2.331, 20.157], [8.69, -0.109, 18.728], [6.436, 8.955, 23.858], [1.467, 7.488, 20.335], [5.93, 1.952, 20.346], [3.85, 7.206, 22.753], [2.113, -0.077, 16.475], [0.624, 9.018, 16.872], [2.656, 0.31, 20.601], [4.212, 7.206, 20.682], [4.963, 5.455, 22.468], [2.434, 1.957, 22.271], [0.042, 0.203, 24.284], [2.434, 5.459, 22.271], [7.61, 10.232, 16.827], [7.732, 3.707, 24.232], [8.355, 7.02, 18.984], [1.188, 5.453, 23.858], [5.291, 3.707, 24.282], [-0.288, 8.955, 22.47], [7.504, 5.402, 17.714], [6.437, 5.455, 23.858], [1.187, 1.954, 23.858], [4.744, 4.227, 17.854], [6.436, 1.955, 23.859], [0.042, 3.704, 24.286], [2.483, 3.706, 24.226], [1.656, 3.754, 16.971], [1.898, 7.417, 17.125], [7.684, 1.957, 22.274], [2.966, 7.514, 18.898], [9.6, 8.518, 18.116], [2.484, 7.206, 24.229], [9.1, 7.204, 22.758], [3.851, 3.707, 22.754], [2.731, 5.532, 19.269], [7.676, 1.611, 19.299], [6.455, 3.899, 19.872], [0.659, 5.517, 20.15], [-0.288, 5.454, 22.472], [9.141, 8.506, 13.105], [1.109, 3.586, 20.432], [9.439, 7.072, 20.613], [-0.289, 1.954, 22.473], [5.833, 6.111, 16.605], [4.075, 3.563, 20.691], [5.775, 0.099, 20.893], [0.044, 7.204, 24.283], [1.188, 8.953, 23.857], [9.1, 3.704, 22.759], [9.664, 2.958, 17.381], [7.733, 7.206, 24.233], [7.733, 0.204, 24.231], [6.577, 6.709, 19.994], [5.771, 8.658, 20.371], [3.851, 0.207, 22.755], [2.433, 0.48, 14.474], [4.962, 8.957, 22.468], [7.462, 8.94, 19.324], [7.684, 5.458, 22.273], [6.462, 2.046, 11.845], [6.705, 2.502, 16.978], [-0.271, 0.437, 17.422], [3.25, 9.171, 14.173], [3.523, 7.298, 14.047], [5.142, 3.11, 16.514], [1.376, 5.546, 16.603], [9.869, -0.037, 20.411], [1.866, 9.379, 18.686], [5.549, 4.411, 15.337], [2.787, 1.643, 13.059], [3.529, 0.164, 17.93], [4.482, 1.658, 18.971], [1.916, 1.657, 18.344], [6.505, 9.179, 15.926], [8.319, 0.253, 12.111], [7.002, 9.546, 14.201], [0.131, 5.613, 15.47], [4.404, 9.127, 18.969], [8.103, 3.672, 18.631], [7.164, 7.701, 16.828], [0.652, 2.072, 16.986], [3.95, 1.808, 16.102], [1.466, 1.065, 11.548], [1.324, 7.244, 13.273], [2.879, 5.81, 15.511], [0.268, 8.699, 15.016], [0.84, 1.882, 15.27], [0.224, 5.8, 18.182]]}, "run_times": ["melt and quench of 2 cells with the learned potential PET-MAD, 64 runs (172 atoms): 2,809 to 6,011 s each on 4 vCPUs (AMD EPYC, Intel Xeon).", "r²SCAN relaxation, 128 runs (172 atoms): 131 to 934 s each on 16 vCPUs (AMD EPYC, Intel Xeon).", "HSE06 single point, 4 runs (172 atoms): 763 to 1,164 s each on 16 vCPUs (Intel Xeon)."]}